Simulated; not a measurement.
{"property": "capture of carriers at a defect's level", "host": "crystalline InGaZnO₄, with Ga and Zn ordered in rows", "formula": "InGaZnO4", "space_group": "P2/m", "defect": "Fe on a site of Ga", "symbol": "Fe_Ga", "level": "(+1/0)", "series": ["Capture at the levels of Fe_Ga in crystalline InGaZnO₄, with Ga and Zn ordered in rows", "Capture at the (+1/0) level of Fe_Ga in crystalline InGaZnO₄, with Ga and Zn ordered in rows, alone and with a neighbouring defect", "Capture at the (+1/0) level of defects on a site of Ga in crystalline InGaZnO₄, with Ga and Zn ordered in rows", "Capture at the (+1/0) level of Fe on a cation's site, in several hosts"], "method": "Every value is calculated by DFT, and not measured, in our plane-wave PAW DFT code. Each is under its method's name: the screened hybrid HSE06; DD-r²SCAN, which is r²SCAN with a share of 1/ε∞ = 0.247 of unscreened exact exchange; the middle-range hybrid HISS; or plain r²SCAN, whose gap is too narrow. The cell has 168 sites, on r²SCAN's lattice, with one mean-value k-point and smooth cutoffs centred on 510 eV (HSE06 and HISS) and 540 eV (DD-r²SCAN and r²SCAN). Each charge's start came from a search of many sites, shapes and spins in r²SCAN and HSE06. HSE06 relaxed those starts. To find two states that a downhill path joins, one charge's structure is then given the other charge and relaxed. Each method relaxed both states at those spins, and followed each along the line through the minima, with closed shells kept unpolarised. Lower electronic states were searched for at both minima's structures, and not at the other points. The points take a looser SCF tolerance than the default, which moved a test's energy by under 0.2 meV. Where the carrier leaves its orbital on the defect, the difference of the two curves is extended as a straight line. Levels have Kumagai and Oba's correction (Phys. Rev. B 89, 195205), and count from that method's own band edges. The ions beyond the cell are added, as a second vibration that a point charge displaces, to the relaxation energies, Huang–Rhys factors, light, barriers and cross-sections. Cross-sections follow Alkauskas, Yan and Van de Walle (Phys. Rev. B 90, 075202), on each method's anharmonic curves. All take HSE06's electron–phonon coupling with the bands within 26 meV of the edge, uncorrected for the cell's charge, and a point charge's Sommerfeld factor at HSE06's harmonic mean mass. That analysis is by our own code. There is no spin–orbit coupling, dispersion term, vibrational entropy or narrowing of the gap by vibrations.", "lab_check": {"result": "This kind missed most of the marks that were set before it was compared with measurements. Only its levels passed. The figures are HSE06's, mostly for Si, Ge and GaN, and no gate oxide or silicon nitride was checked.", "levels": "Passed in HSE06 and DD-r²SCAN, and missed in the other two. 55 of 57 were found, and missed by 0.13 eV on average (10% of the gap), and by up to 0.67. DD-r²SCAN's missed by 0.13, HISS's by 0.18 and r²SCAN's by 0.28. Differences within a host missed by 0.14 eV, which is 90% of their mean size, though those over 0.2 eV had the right sign in 93% of pairs. The only three in oxides (Ga₂O₃ and ZnO) were all about 0.4 eV too shallow (34 to 71% of their depth). HSE06's gaps of GaN and AlN are 8% too narrow, and the other hybrids' 5 to 16% too wide. Oxides' gaps may be further off.", "relaxation_energies": "Missed. 20 were too large by 0.17 eV on average (53% of the measured mean), as an offset and not a factor, and the other hybrids' were larger still. In GaN about 0.07 eV of that comes from how the measured ones are defined. Changes within a host were good to 28%, and those over 0.1 eV had the right sign in 96% of pairs. Ten phonon energies were 37% too low, largely as they leave out the ions beyond the cell.", "light": "Missed. All 16 energies were too low, by 0.45 eV on average (17%; DD-r²SCAN's missed by 12% and HISS's by 11%) and by up to 1.3 in ZnO, though changes over 0.2 eV within a host all had the right sign. Ten widths in GaN were within 11% on average, but their order was unreliable.", "cross_sections": "Missed badly. 30 of 44 got a value. The 16 that release under three times their relaxation energy were off by a median factor of 10, and by up to 10⁵. The other 14 were off by a median factor of about 6,000, and by up to 10¹⁰ or more, nearly all too low, as were all 7 at attractive centres.", "barriers": "Missed. The cross-sections' own had a value for only 11, which missed by 0.02 eV on average, or as much as their size. Of the 16 classical barriers on the curves, 8 were under 0.1 eV, and the rest were 0.12 to 2.3 eV. So a high barrier or a small cross-section here doesn't show that the real capture is slow."}, "known_error": "A random sample, of 69 levels of 25 defects, was repeated in HSE06 in a cell about twice as large, at one k-point. In gaps over 2 eV the levels moved by 0.3% of the gap on average, the relaxation energies by 1.5% of their mean and the barriers by 5% of theirs. In narrower gaps those were 1.3%, 7% and 27%, the last mostly in a few cases. Cross-sections typically moved under twofold, but at worst by over 10⁵ (in Ge). By the later, fuller set of those repeats, about one in nine distances between the minima, and one in seven Huang–Rhys factors, moved by 10% or more. Searching 26 crossings in all coordinates changed their barriers by about 20% of their mean, and lowered 5 by over 0.1 eV. In a small cell, VASP's HSE06 repeated 172 sums of the two relaxation energies to 0.3% of their mean in the wider gaps, and to 0.5% in the narrower. In one more it ended in another electronic state, and was 55% higher. A barrier that rests on an extended curve is rough. Searching 47 defects again, with three times the random moves, found a state that was over 0.1 eV lower at 5 of their 154 stable charges (3%), all in oxides.", "definitions": "Q is the mass-weighted distance along the straight line from the higher charge's minimum (x = 0) to the lower's (x = 1). A charge's relaxation energy is its energy at the other's structure above its own minimum. Its phonon energy is from the cell's curvature along Q about that minimum, and its Huang–Rhys factor counts the phonons in its relaxation. A barrier on the curves is the least classical energy at which the two states meet, with the carrier at its band's edge. Tunnelling or a crossing off the line can make a real activation energy far lower, and a repulsive centre's field adds to it. Marcus's is (released − λ)²/4λ, for the mean relaxation energy λ, where the two are within twofold. A capture is inverted if it releases more than the final charge's relaxation energy. Light's energies are vertical ones, between the level and that band's edge. They're given where they lie in the gap and both charges keep the carrier on the defect, and don't show that it glows. A width is at half height, for a Gaussian. It takes one vibration along the line for all those in the cell, and so is narrower than they would give wherever soft and stiff ones both take part. A cross-section is for direct capture by many phonons alone, into one final structure, and is the coefficient over √(3kT/m), with the density-of-states mass. It leaves out capture through excited or hydrogen-like states, other vibrations, Auger capture and light, so a real one can be far larger. The carrier is taken to be in its band, though many oxides trap holes by themselves. A host's atom between the sites, with an empty site beside it, has sometimes just swung aside by about 1 Å, with its bonds whole. A small v is a vacancy.", "band_gap_eV": {"HSE06": 3.02, "DD-r²SCAN": 4.08, "HISS": 4.04, "r²SCAN": 1.79}, "level_above_valence_band_eV": {"HSE06": 0.64, "DD-r²SCAN": 0.85, "HISS": 0.74, "r²SCAN": 0.4}, "distance_between_the_minima_u½Å": {"HSE06": 1.89, "DD-r²SCAN": 1.88, "HISS": 2.0, "r²SCAN": 1.8}, "longest_move_of_an_atom_Å": {"HSE06": 0.19, "DD-r²SCAN": 0.19, "HISS": 0.2, "r²SCAN": 0.17}, "part_of_each_relaxation_energy_from_ions_beyond_the_cell_eV": 0.26, "states": [{"charge": 1, "net_spin_μB": 4, "structure_in_HSE06": "One Fe lies on a 5-fold site of Ga, with 5 O at 1.81 to 1.97 Å.", "relaxation_is_a_rough_one_from_an_extended_curve_in": "r²SCAN", "relaxation_energy_eV": {"HSE06": 0.9, "DD-r²SCAN": 0.86, "HISS": 0.99, "r²SCAN": 0.78}, "phonon_energy_meV": {"HSE06": 44, "DD-r²SCAN": 43, "HISS": 44, "r²SCAN": 42}, "Huang_Rhys_factor": {"HSE06": 18.0, "DD-r²SCAN": 18.0, "HISS": 20.0, "r²SCAN": 16.0}}, {"charge": 0, "net_spin_μB": 5, "structure_in_HSE06": "One Fe lies on a 5-fold site of Ga, with 5 O at 1.89 to 2.17 Å.", "relaxation_energy_eV": {"HSE06": 1.16, "DD-r²SCAN": 1.16, "HISS": 1.31, "r²SCAN": 0.99}, "phonon_energy_meV": {"HSE06": 44, "DD-r²SCAN": 45, "HISS": 45, "r²SCAN": 42}, "Huang_Rhys_factor": {"HSE06": 24.0, "DD-r²SCAN": 24.0, "HISS": 27.0, "r²SCAN": 21.0}}], "electron_capture": {"reaction": "Fe_Ga(+1) + e⁻ → Fe_Ga(0)", "centre": "attractive", "energy_released_eV": {"HSE06": 2.38, "DD-r²SCAN": 3.23, "HISS": 3.31, "r²SCAN": 1.39}, "barrier_on_the_curves_eV": {"r²SCAN": 0.03}, "Marcus's_barrier_eV": {"HSE06": 0.44, "DD-r²SCAN": 1.21, "HISS": 1.01, "r²SCAN": 0.07}, "emitted_light_eV": {"HSE06": 1.21, "DD-r²SCAN": 2.07, "HISS": 2.0, "r²SCAN": 0.39}, "its_width_at_0_K_eV": {"HSE06": 0.61, "DD-r²SCAN": 0.61, "HISS": 0.65}, "doubts_on_the_cross_section": "With the coupling at Fe_Ga(+1) instead, HSE06 gives 3.9e-19 cm². An attractive centre often captures much faster through its hydrogen-like states.", "direct_multiphonon_cross_section_at_300_K_cm²": {"HSE06": 1.2e-17, "DD-r²SCAN": 6.1e-22, "HISS": 5.1e-21, "r²SCAN": 2.9e-15}, "its_range_among_the_hybrids_in_decades": 4.3, "in_HSE06": {"coupling_eV_per_u½Å": 0.016, "coupling_taken_at": "Fe_Ga(0)", "Sommerfeld_factor_at_300_K": 6.9, "coefficient_at_300_K_cm³_per_s": 2.9e-10, "cross_section_cm²": {"150 K": 6.7e-18, "450 K": 2.8e-17}, "its_activation_energy_near_300_K_eV": 0.05}}, "hole_capture": {"reaction": "Fe_Ga(0) + h⁺ → Fe_Ga(+1)", "centre": "neutral", "energy_released_eV": {"HSE06": 0.64, "DD-r²SCAN": 0.85, "HISS": 0.74, "r²SCAN": 0.4}, "barrier_rests_on_an_extended_curve_in": "r²SCAN", "barrier_on_the_curves_eV": {"HSE06": 0.02, "DD-r²SCAN": 0.0, "HISS": 0.02, "r²SCAN": 0.06}, "Marcus's_barrier_eV": {"HSE06": 0.04, "DD-r²SCAN": 0.01, "HISS": 0.04, "r²SCAN": 0.07}, "absorbed_light_that_frees_the_carrier_eV": {"HSE06": 1.81, "DD-r²SCAN": 2.01, "HISS": 2.04, "r²SCAN": 1.4}, "doubts_on_the_cross_section": "The coupling along the line is very weak, as it is where symmetry forbids it, so other vibrations, or a band just past the edge, may carry the capture.", "direct_multiphonon_cross_section_at_300_K_cm²": {"HSE06": 4e-17, "DD-r²SCAN": 1e-16, "HISS": 4.6e-17, "r²SCAN": 1.1e-17}, "its_range_among_the_hybrids_in_decades": 0.4, "in_HSE06": {"coupling_eV_per_u½Å": 0.0025, "coupling_taken_at": "Fe_Ga(+1)", "Sommerfeld_factor_at_300_K": 1.0, "coefficient_at_300_K_cm³_per_s": 3.3e-10, "cross_section_cm²": {"150 K": 5.5e-17, "450 K": 3.3e-17}, "its_activation_energy_near_300_K_eV": -0.01}}, "agreement_between_methods": {"the_level_lies": {"in the gap's lower half": "HSE06, DD-r²SCAN, HISS and r²SCAN"}, "the_lower_barrier_on_the_curves_is": {"the hole's": "HSE06, DD-r²SCAN and HISS", "neither, within 0.05 eV or both too high": "r²SCAN"}, "the_electron's_capture_is": {"inverted": "HSE06, DD-r²SCAN, HISS and r²SCAN"}, "the_hole's_capture_is": {"not inverted": "HSE06, DD-r²SCAN, HISS and r²SCAN"}, "range_of_λ_among_the_hybrids_as_percent_of_its_mean": 13}, "atoms_in_HSE06": {"orbital_that_takes_the_carrier": "By Löwdin's projections at x = 0.5 and one k-point, which can make like atoms differ, it has 26% on Fe1 (mostly d), 22% on O1 (mostly p), 17% on O5 (mostly p), 8% on O2 (mostly p), 6% on O4 (mostly p) and 6% on O3 (mostly p), and 2% on the half of the atoms that is furthest from the defect.", "bonds_and_near_distances_that_change_most_Å_from_+1_to_0": ["O5–Fe1 1.971 → 2.172", "O1–Fe1 1.806 → 1.966", "In3–O1 2.335 → 2.204", "O1–In1 2.329 → 2.203", "In2–O1 2.348 → 2.229", "Ga1–O2 2.274 → 2.175"], "columns": "atom | place at x = 0, in Å from the defect's middle | move to x = 1, in Å | moments at x = 0 and 1, in μB | Bader charges likewise", "nearest_atoms": ["Fe1 | 0.00 0.00 0.00 | -0.01 -0.01 0.03 | 3.49 4.18 | 1.95 1.90", "O1 | -0.01 -0.01 1.81 | -0.01 -0.01 0.19 | 0.02 0.13 | -1.16 -1.32", "O2 | 1.58 0.92 -0.18 | 0.03 0.01 -0.08 | 0.16 0.17 | -1.22 -1.31", "O3 | -1.61 0.97 -0.16 | -0.04 0.03 -0.01 | 0.13 0.15 | -1.26 -1.32", "O4 | 0.03 -1.88 -0.15 | 0.01 -0.04 -0.02 | 0.13 0.15 | -1.26 -1.32", "O5 | 0.03 0.01 -1.97 | -0.01 -0.01 -0.17 | -0.05 0.07 | -1.24 -1.34", "Ga1 | 1.63 0.94 -2.46 | -0.02 -0.01 0.02 | 0.01 0.01 | 1.98 1.99", "In1 | -1.70 0.96 3.09 | 0.03 -0.01 0.01 | 0.01 0.01 | 1.98 1.98", "In2 | 1.69 0.98 3.10 | -0.04 -0.02 0.02 | 0.01 0.01 | 1.98 1.98", "In3 | -0.02 -1.95 3.10 | 0.00 0.04 0.01 | 0.01 0.01 | 1.98 1.98"]}, "curves_in_HSE06": {"columns": "x | Q in u½Å | the cell's energy in eV above its own minimum, of Fe_Ga(+1) | of Fe_Ga(0). Brackets mark a point that the curve leaves out, as one charge's electrons are changing their state there or before it, and a dash one that wasn't obtained.", "points": ["-1.52 | -2.87 | 2.642 | –", "-1.17 | -2.21 | 1.434 | (4.354)", "-0.81 | -1.52 | 0.630 | 3.217", "-0.43 | -0.81 | 0.166 | 1.931", "0.00 | 0.00 | 0.000 | 0.901", "0.25 | 0.47 | 0.048 | 0.495", "0.50 | 0.94 | 0.183 | 0.215", "0.75 | 1.42 | 0.387 | 0.053", "1.00 | 1.89 | 0.635 | 0.000", "1.41 | 2.65 | (0.893) | 0.132", "1.87 | 3.53 | – | 0.590", "2.35 | 4.44 | – | 1.392", "2.86 | 5.41 | – | 2.593"]}, "host_crystal": {"primitive_cell_Å": ["6.6346 0.0248 0.0275", "-1.6479 2.8543 0.0000", "1.6985 0.9806 8.6074"], "supercell_matrix": [[-2, -3, 1], [0, 3, -1], [-1, -3, -1]], "nearest_image_Å": 13.2, "means_over_directions_in_r²SCAN": {"optical_permittivity": 4.05, "static_permittivity": 11.9, "mean_longitudinal_optical_phonon_meV": 70}, "masses_of_one_band_and_valley_in_HSE06": {"electron": {"density_of_states": 0.25, "harmonic_mean": 0.25}, "hole": {"density_of_states": 2.1, "harmonic_mean": 1.7}}}, "run_times": ["HSE06 relaxation and search for lower electronic states in our DFT code, 3 runs (168 atoms): 27 to 32 s each on one H200.", "HSE06 in our DFT code: both charges' relaxations, the points of both curves, and the searches for lower electronic states (168 atoms): 254 s on one H100.", "HSE06 relaxation of the perfect supercell, and band edges in the primitive cell, in our DFT code (168 atoms): 20 s on one H200.", "HSE06 electron–phonon couplings with the band edges in our DFT code (168 atoms): 178 s on one H200.", "DD-r²SCAN in our DFT code: both charges' relaxations, the points of both curves, and the searches for lower electronic states (168 atoms): 337 s on one H200.", "DD-r²SCAN relaxation of the perfect supercell, and band edges in the primitive cell, in our DFT code (168 atoms): 27 s on one H200.", "HISS in our DFT code: both charges' relaxations, the points of both curves, and the searches for lower electronic states (168 atoms): 331 s on one H200.", "HISS relaxation of the perfect supercell, and band edges in the primitive cell, in our DFT code (168 atoms): 41 s on one H200.", "r²SCAN in our DFT code: both charges' relaxations, the points of both curves, and the searches for lower electronic states (168 atoms): 1,211 s on 32 vCPUs (Intel Xeon).", "r²SCAN relaxation of the perfect supercell, and band edges in the primitive cell, in our DFT code (168 atoms): 18 s on 32 vCPUs (AMD EPYC)."]}